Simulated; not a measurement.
{"formula": "Al2(SeO3)3", "space_group": "P6_3/m", "property": "band gap under pressure", "method": {"name": "r²SCAN, from cells of slightly less and more volume with the shape and atoms relaxed, at 0 K", "program": "dft", "known_error": "In our tests of r²SCAN on nine mostly stiff crystals without moments, the gap's dE/d ln V was on average 1.0 eV from the measured one and its dE/dP 7 meV per GPa, though a soft crystal's error per GPa can be many times that."}, "notes": ["The remaining notes are on the crystal's structure and ground state.", "The gap in r²SCAN is typically 20 to 30% too narrow, by our tests."], "caution": "Some of these results are doubtful; see the notes after them.", "values": {"gap_slope_with_pressure_meV_per_GPa": -7.4, "gap_slope_with_log_volume_eV": 0.3, "least_direct_gap_slope_with_log_volume_eV": -0.2, "hydrostatic_bulk_modulus_GPa": 40.1}, "structure": {"cell": {"a": 7.749, "c": 7.12}, "sites": [["Al", "4f", "1/3", "2/3", 0.0562], ["Se", "6h", 0.3119, 0.0389, 0.25], ["O", "6h", 0.1264, 0.5302, 0.25], ["O", "12i", 0.1836, 0.755, 0.5646]], "relaxed_in": "r²SCAN", "starting_structure": "a guess, made by putting other elements into another crystal's structure, and relaxing or resizing it with learned potentials"}, "ground_state": {"method": "r²SCAN", "program": "dft", "energy_above_hull_meV_per_atom": 0, "band_gap_eV": 5.34, "magnetic_order": "none"}, "notes_on_the_results": {"notes": ["With 2% less and more volume (steps of 0.02 in ln V), and the shape and atoms relaxed, the pressure changes by +0.84 and −0.77 GPa, which is a bulk modulus of 40.1 GPa. Each 1% of volume changes a by 0.43% and c by 0.15%.", "The r²SCAN gap changes by −7 meV when squeezed and by +5 meV when stretched, so dE/d ln V is 0.30 eV and dE/dP is −7.4 meV per GPa.", "The least direct gap changes by +2 meV when squeezed and by −6 meV when stretched, so its dE/d ln V is −0.20 eV and its dE/dP is 5.0 meV per GPa. The two sides differ, so that slope is rough.", "A slope of under 1 eV in the volume is within the method's error, so even its sign is unsure."]}, "run_times": {"this_property": ["r²SCAN relaxation in a fixed cell, 5 runs (28 atoms, 150 k-points): from 10 s (1 step) to 32 s (7 steps) on 16 vCPUs (AMD EPYC), summing to 93 s.", "r²SCAN single point with band energies, 3 runs (28 atoms, 36 k-points, bands at 23 k-points): 8 to 9 s each on 16 vCPUs (AMD EPYC), summing to 26 s.", "Together these used 32 vCPU-minutes."]}}